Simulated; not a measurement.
{"formula": "Ba3(BO3)As", "space_group": "P6_3/mmc", "property": "point defect", "of": {"defect": "Ba vacancy", "site": ["Ba", "4f", "1/3", "2/3", 0.6021]}, "method": {"name": "DD-RSH-CAM supercell at one k-point, with the atoms held where r²SCAN left them after a search in PBEsol, and corrected for its size", "program": "VASP 6.6.1, with our DFT code for the band gap and the permittivities, and pydefect 0.10.1 for the correction", "known_error": "This sort of defect wasn't checked systematically, but donors' levels deeper than 0.1 eV were 0.4 eV from measured ones on average, and anion vacancies' 0.2 eV."}, "notes": ["At a charge of 0 or above, the vacancy's holes can bond the anions around it in many ways. So further starting structures brought those anions together, or moved one towards the empty site. The most promising new structures, if any, were also relaxed in r²SCAN, and count where it finds them clearly lower. A still lower one isn't ruled out.", "In our tests on nine oxides of Zn, Cd or main-group metals, DD-RSH-CAM's gap was always wider than the measured one, by 0.7 eV on average. So this gap may be too wide, and levels may lie nearer one edge or both than is given.", "The remaining notes are on the crystal's structure and ground state.", "The gap in r²SCAN is typically 20 to 30% too narrow, by our tests."], "structure": {"cell": {"a": 5.534, "c": 13.914}, "sites": [["Ba", "2b", 0, 0, 0.25], ["Ba", "4f", "1/3", "2/3", 0.6021], ["B", "2c", "1/3", "2/3", 0.25], ["As", "2a", 0, 0, 0], ["O", "6h", 0.4782, 0.9564, 0.25]], "relaxed_in": "r²SCAN", "starting_structure": "a measured one from the Crystallography Open Database"}, "values": {"host_band_gap_eV": 2.87, "stable_charges": [0, -1, -2], "further_charges_may_be_stable": true, "transition_levels": [{"charges": "0/-1", "above_valence_band_eV": null, "below_conduction_band_eV": null}, {"charges": "-1/-2", "above_valence_band_eV": 0.66, "below_conduction_band_eV": 2.21}]}, "ground_state": {"method": "r²SCAN", "program": "our DFT code", "energy_above_hull_meV_per_atom": 0, "magnetic_order": "none"}, "notes_on_the_results": {"notes": ["Charges from +4 to −2 were calculated, in a supercell of 48 atoms whose images lie 9.6 Å apart. There, at one mean-value k-point, away from Γ, VASP relaxed 27 defect structures with PBEsol, and then, with r²SCAN, the best at each charge that the defect held. A relaxation stops, often at its first step in the second functional, once it is predicted to gain under 4 meV more in the first or 8 meV in the second, and that gain is counted. One that runs out of steps may have up to 50 meV left. The size correction (after Kumagai and Oba) uses a static permittivity of 13.6 to 15.2 by axis. Of two sites it is on the one that is lowest at a charge of −2, by 0.43 eV in PBEsol. Its other charges were started only there, and on another site its levels may differ.", "VASP then ran DD-RSH-CAM on three of the defect's structures and on the perfect cell, with the atoms held. Those are the states that were stable in r²SCAN or might become so, and the hybrid hasn't tested any other charge. The valence-band top is the perfect cell's highest level, moved by r²SCAN's step from its k-point to the true top, and the gap of 2.9 eV is DD-RSH-CAM's by our DFT code. DD-RSH-CAM's share of exact exchange falls from 100% at short range to 21% at long range, which is the inverse of the crystal's electronic permittivity, and is half way between at 0.4 Å.", "As the Fermi level rises through the gap, the defect's charge goes from 0 to −1, then −2. (0/−1) isn't settled: at a charge of 0, a further hole may well be held like the one before it, but this method can't show by how much. (−1/−2) lies 0.66 eV above the valence-band top and 2.21 eV below the conduction-band bottom. It isn't known whether the defect can turn positive.", "Counting from the valence-band top, the study from r²SCAN's energies, in HSE06's gap of 2.3 eV, has (0/−1) not settled; (−1/−2) at 0.62 eV. That puts (−1/−2) 1.68 eV below HSE06's conduction-band bottom. That study's energy at a charge of −1 isn't plain r²SCAN's, whose self-interaction tends to spread a carrier. The trapped hole's energy is taken from its orbital, as calculated in the same structure without that carrier.", "At a charge of −2, its 3 nearest O (at first 2.74 Å away) move about 0.35 Å outwards. At a charge of −1, with one unpaired electron and 89% of the atoms' spin on three As, its 3 nearest O (at first 2.74 Å away) move about 0.4 Å outwards.", "With self-interaction taken out, the study in r²SCAN traps a hole 0.62 eV from the valence-band top, at a charge of −1. Methods can differ by half an eV or more on such a carrier, even on one structure."]}, "run_times": {"this_property": ["Our DFT code, r²SCAN DFPT permittivity and Born charges with their ground state (16 atoms, 50 k-points, further k-points of its own for the field's response): 34 s on 16 vCPUs (AMD EPYC).", "Our DFT code, RPA@r²SCAN dielectric matrix at one q-point with its ground state (16 atoms, 4 k-points, 1,539 empty bands, 150 eV screening cutoff): 44 s on 16 vCPUs (AMD EPYC).", "Our DFT code, DD-RSH-CAM single point (16 atoms, 32 k-points): 46 s on 16 vCPUs (AMD EPYC).", "Our DFT code, DD-RSH-CAM's screened stand-in single point with band energies (16 atoms, 32 k-points, bands at 1 k-point): 62 s on 16 vCPUs (AMD EPYC).", "Our DFT code, r²SCAN single point (16 atoms, 32 k-points): 8 s on 4 vCPUs (AMD EPYC).", "Our DFT code, HSE06 single point with band energies (16 atoms, 32 k-points, bands at 1 k-point): 52 s on 16 vCPUs (AMD EPYC).", "Our DFT code, r²SCAN single point with band energies (16 atoms, 81 k-points, bands at 4 k-points): 14 s on 4 vCPUs (AMD EPYC).", "Our DFT code, r²SCAN DFPT Γ-point phonons, permittivity and Born charges with their ground state (16 atoms, 50 k-points, further k-points of its own for the field's response): 59 s on 16 vCPUs (AMD EPYC).", "pydefect, finite-size charge corrections, 42 runs: 2 to 4 s each on 4 vCPUs, summing to 96 s.", "Its runs, timed or not, include those on the perfect crystal, and the semilocal search for the defect's structures."]}}